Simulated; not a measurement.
{"formula": "As2S3", "space_group": "P2_1/c", "property": "shifts of the vibrations at Γ with pressure", "method": {"name": "harmonic modes at Γ, from force constants by displacements in r²SCAN+rVV10, in cells with 2% less and more volume, with the shape and atoms relaxed", "program": "The DFT code, with our own scripts for the modes and their slopes", "known_error": "In our tests on 14 insulators without moments, half of 62 measured slopes, all under 10 cm⁻¹ per GPa, were met within 0.4, and nine in ten within 1.1."}, "notes": ["A Grüneisen parameter is −d ln ν/d ln V, and a slope is that times the frequency over the bulk modulus, both at zero pressure and 0 K.", "Under 50 cm⁻¹ neither a Grüneisen parameter nor a slope counts as a value, since a small error in the forces can change them much.", "In our tests, two codes' Grüneisen parameters differed by up to 0.15 for lines above 170 cm⁻¹, and mostly by up to 0.4 for those from 90 to 150, and none under 90 was compared. For a line near 90 cm⁻¹ that pressure softens fast, they were −5.9 and −4.4.", "Polar modes are taken at their transverse frequencies.", "The cell's angles change too, so the axes' changes needn't add up to the volume's.", "The remaining notes are on the crystal's structure and ground state.", "The gap in r²SCAN+rVV10 is typically 20 to 30% too narrow, by our tests."], "values": {"highest_mode_slope_cm-1_per_GPa": -0.5, "highest_mode_gruneisen_parameter": -0.02, "least_gruneisen_parameter_of_modes_from_50_cm-1": -0.19, "modes": [{"frequency_cm-1": 26, "symmetry": "Ag", "allowed_in": "Raman", "gruneisen_parameter": null, "slope_cm-1_per_GPa": null, "kinetic_energy_and_motion": "As 60%, S 40%"}, {"frequency_cm-1": 37, "symmetry": "Ag", "allowed_in": "Raman", "gruneisen_parameter": null, "slope_cm-1_per_GPa": null, "kinetic_energy_and_motion": "As 64%, S 36%"}, {"frequency_cm-1": 53, "symmetry": "Bu", "allowed_in": "infrared", "gruneisen_parameter": 1.5, "slope_cm-1_per_GPa": 5.2, "kinetic_energy_and_motion": "As 54%, S 46%"}, {"frequency_cm-1": 62, "symmetry": "Ag", "allowed_in": "Raman", "gruneisen_parameter": 2.0, "slope_cm-1_per_GPa": 8.2, "kinetic_energy_and_motion": "As 59%, S 41%"}, {"frequency_cm-1": 63, "symmetry": "Bg", "allowed_in": "Raman", "gruneisen_parameter": 1.5, "slope_cm-1_per_GPa": 6.3, "kinetic_energy_and_motion": "As 60%, S 40%"}, {"frequency_cm-1": 63, "symmetry": "Au", "allowed_in": "infrared", "gruneisen_parameter": 1.2, "slope_cm-1_per_GPa": 5.0, "kinetic_energy_and_motion": "As 57%, S 43%"}, {"frequency_cm-1": 66, "symmetry": "Bg", "allowed_in": "Raman", "gruneisen_parameter": 3.2, "slope_cm-1_per_GPa": 13.8, "kinetic_energy_and_motion": "As 63%, S 37%"}, {"frequency_cm-1": 66, "symmetry": "Bu", "allowed_in": "infrared", "gruneisen_parameter": 2.0, "slope_cm-1_per_GPa": 8.9, "kinetic_energy_and_motion": "As 64%, S 36%"}, {"frequency_cm-1": 69, "symmetry": "Ag", "allowed_in": "Raman", "gruneisen_parameter": 1.9, "slope_cm-1_per_GPa": 8.8, "kinetic_energy_and_motion": "As 60%, S 40%"}, {"frequency_cm-1": 98, "symmetry": "Au", "allowed_in": "infrared", "gruneisen_parameter": 0.3, "slope_cm-1_per_GPa": 2.0, "kinetic_energy_and_motion": "As 65%, S 35%"}, {"frequency_cm-1": 101, "symmetry": "Au", "allowed_in": "infrared", "gruneisen_parameter": 0.6, "slope_cm-1_per_GPa": 4.1, "kinetic_energy_and_motion": "As 70%, S 30%"}, {"frequency_cm-1": 102, "symmetry": "Bg", "allowed_in": "Raman", "gruneisen_parameter": 0.7, "slope_cm-1_per_GPa": 4.4, "kinetic_energy_and_motion": "As 69%, S 31%"}, {"frequency_cm-1": 105, "symmetry": "Bg", "allowed_in": "Raman", "gruneisen_parameter": 0.7, "slope_cm-1_per_GPa": 4.6, "kinetic_energy_and_motion": "As 62%, S 38%"}, {"frequency_cm-1": 133, "symmetry": "Ag", "allowed_in": "Raman", "gruneisen_parameter": 0.9, "slope_cm-1_per_GPa": 8.4, "kinetic_energy_and_motion": "S 71%, As 29%"}, {"frequency_cm-1": 137, "symmetry": "Bu", "allowed_in": "infrared", "gruneisen_parameter": 1.0, "slope_cm-1_per_GPa": 9.0, "kinetic_energy_and_motion": "S 74%, As 26%"}, {"frequency_cm-1": 137, "symmetry": "Bg", "allowed_in": "Raman", "gruneisen_parameter": 0.9, "slope_cm-1_per_GPa": 7.8, "kinetic_energy_and_motion": "S 83%, As 17%"}, {"frequency_cm-1": 140, "symmetry": "Au", "allowed_in": "infrared", "gruneisen_parameter": 0.2, "slope_cm-1_per_GPa": 2.2, "kinetic_energy_and_motion": "As 59%, S 41%"}, {"frequency_cm-1": 143, "symmetry": "Bg", "allowed_in": "Raman", "gruneisen_parameter": 0.5, "slope_cm-1_per_GPa": 4.2, "kinetic_energy_and_motion": "As 59%, S 41%"}, {"frequency_cm-1": 143, "symmetry": "Au", "allowed_in": "infrared", "gruneisen_parameter": 1.0, "slope_cm-1_per_GPa": 9.2, "kinetic_energy_and_motion": "S 79%, As 21%"}, {"frequency_cm-1": 151, "symmetry": "Bu", "allowed_in": "infrared", "gruneisen_parameter": 0.4, "slope_cm-1_per_GPa": 4.3, "kinetic_energy_and_motion": "S 53%, As 47%"}, {"frequency_cm-1": 153, "symmetry": "Au", "allowed_in": "infrared", "gruneisen_parameter": 0.6, "slope_cm-1_per_GPa": 5.8, "kinetic_energy_and_motion": "S 51%, As 49%"}, {"frequency_cm-1": 155, "symmetry": "Bg", "allowed_in": "Raman", "gruneisen_parameter": 0.4, "slope_cm-1_per_GPa": 3.9, "kinetic_energy_and_motion": "As 59%, S 41%"}, {"frequency_cm-1": 156, "symmetry": "Ag", "allowed_in": "Raman", "gruneisen_parameter": 0.7, "slope_cm-1_per_GPa": 7.6, "kinetic_energy_and_motion": "S 69%, As 31%"}, {"frequency_cm-1": 158, "symmetry": "Ag", "allowed_in": "Raman", "gruneisen_parameter": 0.0, "slope_cm-1_per_GPa": 0.0, "kinetic_energy_and_motion": "As 70%, S 30%"}, {"frequency_cm-1": 160, "symmetry": "Bu", "allowed_in": "infrared", "gruneisen_parameter": 0.4, "slope_cm-1_per_GPa": 3.8, "kinetic_energy_and_motion": "As 57%, S 43%"}, {"frequency_cm-1": 171, "symmetry": "Au", "allowed_in": "infrared", "gruneisen_parameter": 0.07, "slope_cm-1_per_GPa": 0.8, "kinetic_energy_and_motion": "As 61%, S 39%"}, {"frequency_cm-1": 180, "symmetry": "Bg", "allowed_in": "Raman", "gruneisen_parameter": 0.25, "slope_cm-1_per_GPa": 3.0, "kinetic_energy_and_motion": "As 56%, S 44%"}, {"frequency_cm-1": 182, "symmetry": "Bu", "allowed_in": "infrared", "gruneisen_parameter": 0.13, "slope_cm-1_per_GPa": 1.5, "kinetic_energy_and_motion": "S 77%, As 23%"}, {"frequency_cm-1": 186, "symmetry": "Ag", "allowed_in": "Raman", "gruneisen_parameter": 0.25, "slope_cm-1_per_GPa": 3.0, "kinetic_energy_and_motion": "S 78%, As 22%"}, {"frequency_cm-1": 190, "symmetry": "Au", "allowed_in": "infrared", "gruneisen_parameter": 0.4, "slope_cm-1_per_GPa": 5.0, "kinetic_energy_and_motion": "S 87%"}, {"frequency_cm-1": 190, "symmetry": "Bg", "allowed_in": "Raman", "gruneisen_parameter": 0.41, "slope_cm-1_per_GPa": 5.1, "kinetic_energy_and_motion": "S 87%"}, {"frequency_cm-1": 202, "symmetry": "Bu", "allowed_in": "infrared", "gruneisen_parameter": 0.28, "slope_cm-1_per_GPa": 3.7, "kinetic_energy_and_motion": "As 60%, S 40%"}, {"frequency_cm-1": 202, "symmetry": "Ag", "allowed_in": "Raman", "gruneisen_parameter": 0.24, "slope_cm-1_per_GPa": 3.2, "kinetic_energy_and_motion": "As 61%, S 39%"}, {"frequency_cm-1": 282, "symmetry": "Bu", "allowed_in": "infrared", "gruneisen_parameter": -0.19, "slope_cm-1_per_GPa": -3.5, "kinetic_energy_and_motion": "S 76%, As 24%; stretches As–S"}, {"frequency_cm-1": 283, "symmetry": "Ag", "allowed_in": "Raman", "gruneisen_parameter": -0.15, "slope_cm-1_per_GPa": -2.8, "kinetic_energy_and_motion": "S 76%, As 24%; stretches As–S"}, {"frequency_cm-1": 294, "symmetry": "Au", "allowed_in": "infrared", "gruneisen_parameter": -0.03, "slope_cm-1_per_GPa": -0.6, "kinetic_energy_and_motion": "S 81%, As 19%; stretches As–S"}, {"frequency_cm-1": 300, "symmetry": "Bg", "allowed_in": "Raman", "gruneisen_parameter": 0.06, "slope_cm-1_per_GPa": 1.2, "kinetic_energy_and_motion": "S 81%, As 19%; stretches As–S"}, {"frequency_cm-1": 301, "symmetry": "Ag", "allowed_in": "Raman", "gruneisen_parameter": 0.11, "slope_cm-1_per_GPa": 2.1, "kinetic_energy_and_motion": "S 74%, As 26%; stretches As–S"}, {"frequency_cm-1": 302, "symmetry": "Bu", "allowed_in": "infrared", "gruneisen_parameter": 0.1, "slope_cm-1_per_GPa": 1.9, "kinetic_energy_and_motion": "S 72%, As 28%; stretches As–S"}, {"frequency_cm-1": 318, "symmetry": "Bg", "allowed_in": "Raman", "gruneisen_parameter": -0.15, "slope_cm-1_per_GPa": -3.1, "kinetic_energy_and_motion": "S 77%, As 23%; stretches As–S"}, {"frequency_cm-1": 320, "symmetry": "Au", "allowed_in": "infrared", "gruneisen_parameter": -0.1, "slope_cm-1_per_GPa": -2.2, "kinetic_energy_and_motion": "S 75%, As 25%; stretches As–S"}, {"frequency_cm-1": 337, "symmetry": "Au", "allowed_in": "infrared", "gruneisen_parameter": -0.02, "slope_cm-1_per_GPa": -0.5, "kinetic_energy_and_motion": "S 75%, As 25%; stretches As–S"}, {"frequency_cm-1": 341, "symmetry": "Bg", "allowed_in": "Raman", "gruneisen_parameter": 0.0, "slope_cm-1_per_GPa": 0.0, "kinetic_energy_and_motion": "S 75%, As 25%; stretches As–S"}, {"frequency_cm-1": 344, "symmetry": "Bu", "allowed_in": "infrared", "gruneisen_parameter": -0.06, "slope_cm-1_per_GPa": -1.4, "kinetic_energy_and_motion": "S 82%, As 18%; stretches As–S"}, {"frequency_cm-1": 351, "symmetry": "Au", "allowed_in": "infrared", "gruneisen_parameter": 0.18, "slope_cm-1_per_GPa": 4.1, "kinetic_energy_and_motion": "S 82%, As 18%; stretches As–S"}, {"frequency_cm-1": 351, "symmetry": "Ag", "allowed_in": "Raman", "gruneisen_parameter": 0.14, "slope_cm-1_per_GPa": 3.2, "kinetic_energy_and_motion": "S 80%, As 20%; stretches As–S"}, {"frequency_cm-1": 352, "symmetry": "Bu", "allowed_in": "infrared", "gruneisen_parameter": 0.15, "slope_cm-1_per_GPa": 3.5, "kinetic_energy_and_motion": "S 79%, As 21%; stretches As–S"}, {"frequency_cm-1": 355, "symmetry": "Ag", "allowed_in": "Raman", "gruneisen_parameter": 0.14, "slope_cm-1_per_GPa": 3.2, "kinetic_energy_and_motion": "S 84%, As 16%; stretches As–S"}, {"frequency_cm-1": 355, "symmetry": "Bg", "allowed_in": "Raman", "gruneisen_parameter": 0.24, "slope_cm-1_per_GPa": 5.7, "kinetic_energy_and_motion": "S 82%, As 18%; stretches As–S"}, {"frequency_cm-1": 359, "symmetry": "Ag", "allowed_in": "Raman", "gruneisen_parameter": -0.14, "slope_cm-1_per_GPa": -3.3, "kinetic_energy_and_motion": "S 73%, As 27%; stretches As–S"}, {"frequency_cm-1": 362, "symmetry": "Bu", "allowed_in": "infrared", "gruneisen_parameter": -0.07, "slope_cm-1_per_GPa": -1.6, "kinetic_energy_and_motion": "S 74%, As 26%; stretches As–S"}, {"frequency_cm-1": 363, "symmetry": "Bg", "allowed_in": "Raman", "gruneisen_parameter": 0.11, "slope_cm-1_per_GPa": 2.6, "kinetic_energy_and_motion": "S 75%, As 25%; stretches As–S"}, {"frequency_cm-1": 364, "symmetry": "Au", "allowed_in": "infrared", "gruneisen_parameter": 0.13, "slope_cm-1_per_GPa": 3.1, "kinetic_energy_and_motion": "S 76%, As 24%; stretches As–S"}, {"frequency_cm-1": 379, "symmetry": "Bu", "allowed_in": "infrared", "gruneisen_parameter": 0.09, "slope_cm-1_per_GPa": 2.4, "kinetic_energy_and_motion": "S 70%, As 30%; stretches As–S"}, {"frequency_cm-1": 381, "symmetry": "Ag", "allowed_in": "Raman", "gruneisen_parameter": 0.09, "slope_cm-1_per_GPa": 2.3, "kinetic_energy_and_motion": "S 70%, As 30%; stretches As–S"}, {"frequency_cm-1": 388, "symmetry": "Au", "allowed_in": "infrared", "gruneisen_parameter": -0.07, "slope_cm-1_per_GPa": -1.9, "kinetic_energy_and_motion": "S 67%, As 33%; stretches As–S"}, {"frequency_cm-1": 399, "symmetry": "Bg", "allowed_in": "Raman", "gruneisen_parameter": -0.02, "slope_cm-1_per_GPa": -0.5, "kinetic_energy_and_motion": "S 67%, As 33%; stretches As–S"}], "bulk_modulus_GPa": 15, "percent_change_of_axes_for_1_percent_of_volume": {"a": 0.55, "b": 0.48, "c": 0.04}}, "measured": ["Measured: bulk modulus 13.3 GPa (monoclinic alpha (orpiment), 300 K, high-pressure powder XRD)."], "structure": {"cell": {"a": 4.28, "b": 9.634, "c": 12.196, "beta": 110.07}, "sites": [["As", "4e", 0.0992, 0.3075, 0.2342], ["As", "4e", 0.3762, 0.179, 0.0129], ["S", "4e", 0.0569, 0.7061, 0.1224], ["S", "4e", 0.1672, 0.1028, 0.1517], ["S", "4e", 0.3865, 0.6222, 0.9007]], "relaxed_in": "r²SCAN+rVV10", "starting_structure": "a measured one from the Crystallography Open Database"}, "ground_state": {"method": "r²SCAN+rVV10", "program": "dft", "energy_above_hull_meV_per_atom": 0, "magnetic_order": "none"}, "notes_on_the_results": {"notes": ["A separate calculation of its harmonic spectrum, by frozen waves, found no imaginary mode at its own wavevectors."]}, "run_times": {"this_property": ["r²SCAN+rVV10 relaxation in a fixed cell, 7 runs (20 atoms, 84 k-points): from 22 s (3 steps) to 38 s (6 steps) on 16 vCPUs, summing to 3.2 min.", "r²SCAN+rVV10 finite-difference Γ-point phonons with their ground state, 3 runs (20 atoms, 45 k-points): 3.5 to 4.2 min each on 16 vCPUs (AMD EPYC), summing to 12 min.", "Together these used 3.9 vCPU-hours."]}}